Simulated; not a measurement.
{"formula": "Tb6IrBr10", "space_group": "P-1", "property": "Mössbauer parameters", "of": {"nucleus": "193Ir"}, "method": {"name": "r²SCAN+rVV10", "program": "our DFT code", "known_error": "These runs use our DFT code's usual PAW data, as the ground state did."}, "notes": ["The hyperfine field rests on the calculated magnetic order, leaves out its orbital and dipolar parts, which can be as large, and isn't given as a value. It has hardly been tested at this nucleus, and may be several times off.", "Spin–orbit coupling is left out, which can move the gradients at and beside Ir. In our tests it moved some heavy elements' by next to nothing, and Bi's in Bi₂Se₃ by over half.", "The gradients are those of the magnetic state, whose order, uneven filling of the orbitals or slight distortion can give a site a gradient or an asymmetry that the structure's symmetry forbids.", "The remaining notes are on the crystal's structure and ground state.", "Tb is calculated as trivalent, with its 4f electrons held in the core, so their moment and levels are left out. Its PAW file is pslibrary's, regenerated with an added f projector that was set by agreement with VASP.", "The ground state's values with spin–orbit coupling are our DFT code's without it, plus the changes that VASP finds in r²SCAN, since our DFT code can't add it with our PAW files that hold 4f electrons in the core.", "r²SCAN+rVV10 can choose the wrong magnetic order, or give one to a crystal that really has none."], "caution": "The crystal's structure or ground state is in some doubt; see the notes after the results.", "structure": {"cell": {"a": 7.26, "b": 9.02, "c": 9.124, "alpha": 108.94, "beta": 97.29, "gamma": 106.22}, "sites": [["Tb", "2i", 0.0259, 0.7, 0.9069], ["Tb", "2i", 0.1251, 0.0439, 0.7456], ["Tb", "2i", 0.3753, 0.144, 0.1849], ["Ir", "1a", 0, 0, 0], ["Br", "2i", 0.0902, 0.3714, 0.8217], ["Br", "2i", 0.1968, 0.7292, 0.6386], ["Br", "2i", 0.2676, 0.088, 0.4637], ["Br", "2i", 0.3681, 0.4695, 0.2784], ["Br", "2i", 0.4483, 0.8172, 0.0871]], "relaxed_in": "r²SCAN+rVV10", "starting_structure": "a calculated one from the Materials Project"}, "values": {"sites": {"Ir": {"isomer_shift_mm_per_s": 3.6, "quadrupole_splitting_mm_per_s": 7.69, "Vzz_1e21_V_per_m2": 49.8, "asymmetry": 0.09, "Vzz_axis": "at 14° to its shortest bond (to Tb)", "contact_hyperfine_field_T": null}}}, "ground_state": {"method": "r²SCAN+rVV10", "program": "our DFT code", "energy_above_hull_meV_per_atom": 0, "magnetic_order_without_4f_moments": "ferromagnetic", "kind_of_order_is_decided_in_this_method": false}, "notes_on_the_results": {"notes": ["The parameters are for atoms at rest. Velocities are for the γ ray of 73 keV. The splitting has the sign of eQVzz, for the ground level's tabulated quadrupole moment Q of +751 mb (Stone, IAEA, INDC(NDS)-0833, 2021).", "At Ir the calculation gives a contact hyperfine field of −25.8 T, counted as positive along the crystal's net spin moment.", "By Löwdin's projections in our DFT code, Ir's d orbitals hold 7.86 electrons, and dxy + dx²−y² − (dxz + dyz)/2 − dz² is −0.01, with z along the axis of Vzz. These counts move charge from anions to cations, so they compare only between sites with like neighbours, and to about 0.03 electron. A positive imbalance makes Vzz more positive, but uneven p orbitals, which aren't counted, often outweigh it.", "The isomer shift is against Ir metal, from the density at the nucleus by a straight line that is fitted to the measured shifts of 7 sites. So few sites make the known error itself unsure, and five of them are complex ions, which we calculated in salts of our own choice. Any hyperfine field from the 4f moments of Tb is left out.", "The remaining notes are on the crystal's structure and ground state.", "The magnetic order is undecided, since no order with opposed spins was tried.", "The ground state's band edges weren't searched for again with spin–orbit coupling, so its gap with that may be too wide.", "In r²SCAN+rVV10, a gap as narrow as this crystal's is often half the real one, or less."]}, "run_times": {"this_property": ["Our DFT code, r²SCAN+rVV10 single point with electric field gradients (17 atoms, 80 k-points, spin-polarised): 40 s on 16 vCPUs (Intel Xeon).", "Our DFT code, r²SCAN+rVV10 single point (17 atoms, 80 k-points, spin-polarised): 2.3 min on 16 vCPUs (AMD EPYC).", "Together these used 48 vCPU-minutes."]}}